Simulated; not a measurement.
{"formula": "CaLaCuSeS2", "space_group": "Cmcm", "property": "electric field gradients and quadrupole couplings", "method": {"name": "r²SCAN", "program": "dft", "known_error": "In our tests on 74 crystals, 83 quadrupole couplings of various elements lay typically 10% from the measured ones, and within 25% four times in five, though small ones can be far off."}, "notes": ["The gradients are for atoms at rest. Vzz is the tensor's principal value of largest size. A coupling is the size of eQVzz/h, for the isotope's tabulated quadrupole moment Q (Stone, IAEA, INDC(NDS)-0833, 2021).", "The remaining notes are on the crystal's structure and ground state.", "r²SCAN puts Cu's and Ag's filled d levels too high, so such a compound's gap is typically 0.6 to 1.1 eV too narrow, and can close."], "caution": "Some of these results are doubtful; see the notes after them.", "structure": {"cell": {"a": 3.995, "b": 12.838, "c": 11.2}, "sites": [["Ca", "4c", 0, 0.2326, 0.25], ["La", "4a", 0, 0, 0], ["Cu", "4c", 0, 0.5244, 0.25], ["Se", "4c", 0, 0.9072, 0.25], ["S", "8f", 0, 0.3611, 0.5911]], "relaxed_in": "r²SCAN", "starting_structure": "a calculated one from the Open Quantum Materials Database"}, "values": {"sites": {"Ca": {"Vzz_1e21_V_per_m2": -1.86, "asymmetry": 0.24, "isotope": "43Ca", "quadrupole_coupling_size_MHz": 1.83, "highest_NQR_line_MHz": 0.391}, "La": {"Vzz_1e21_V_per_m2": 6.9, "asymmetry": 0.14, "isotope": "139La", "quadrupole_coupling_size_MHz": 34.4, "highest_NQR_line_MHz": 7.35}, "Cu": {"Vzz_1e21_V_per_m2": 1.67, "asymmetry": 0.94, "Vzz_axis": "along a", "isotope": "63Cu", "quadrupole_coupling_size_MHz": 8.88, "highest_NQR_line_MHz": 5.06}, "Se": {"Vzz_1e21_V_per_m2": -9.39, "asymmetry": 0.81}, "S": {"Vzz_1e21_V_per_m2": 4.64, "asymmetry": 0.02, "isotope": "33S", "quadrupole_coupling_size_MHz": 7.78, "highest_NQR_line_MHz": 3.89}}}, "ground_state": {"method": "r²SCAN", "program": "dft", "energy_above_hull_meV_per_atom": 69, "magnetic_order": "none"}, "notes_on_the_results": {"notes": ["By Löwdin's projections, Cu's d orbitals hold 9.77 electrons, and dxy + dx²−y² − (dxz + dyz)/2 − dz² is −0.03, with z along the axis of Vzz. These counts move charge from anions to cations, so they compare only between sites with like neighbours, and to about 0.03 electron. A positive imbalance makes Vzz more positive, but uneven p orbitals, which aren't counted, often outweigh it.", "Where the asymmetry is near 1, Vzz's sign and axis say little."]}, "run_times": {"this_property": ["r²SCAN single point with electric field gradients (12 atoms, 180 k-points): 35 s on 4 vCPUs (Intel Xeon).", "r²SCAN single point (12 atoms, 180 k-points): 47 s on 4 vCPUs (Intel Xeon).", "Together these used 5.5 vCPU-minutes."]}}